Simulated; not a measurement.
{"formula": "AgGaO2", "space_group": "Pna2_1", "property": "elastic stiffness", "method": {"name": "r²SCAN, from the stresses under strains of about 1% with the atoms relaxed, at 0 K", "program": "dft", "known_error": "In our tests of r²SCAN on semiconductors and insulators without moments, the bulk modulus was typically 6% from the measured one (167 crystals), and the shear modulus 4%, mostly too high (57)."}, "notes": ["The constants are the independent ones, in Voigt's notation, with x along a and y in the plane of a and b.", "The first three moduli are a polycrystal's, as Hill's means of Reuss's and Voigt's bounds, and they give the sound speeds and the Debye temperature. The hydrostatic bulk modulus is a single crystal's, in the limit of zero pressure. The minimum conductivity is Cahill's estimate of what vibrations alone would carry in the same solid fully disordered, at high temperature, and isn't the crystal's.", "An elastically stable crystal can still have unstable vibrations.", "The remaining notes are on the crystal's structure and ground state.", "A real form can lie above another if it is made at high pressure or temperature. DFT can also misrank two forms, as r²SCAN puts rutile above anatase, and hcp Co above bcc.", "r²SCAN puts Cu's and Ag's filled d levels too high, so such a compound's gap is typically 0.8 to 1.5 eV too narrow, and can close."], "caution": "The crystal's structure or ground state is in some doubt; see the notes after the results.", "values": {"bulk_modulus_GPa": 113, "shear_modulus_GPa": 15.7, "young_modulus_GPa": 45.0, "poisson_ratio": 0.43, "elastically_stable": true, "elastic_constants_GPa": {"C11": 115, "C12": 98.4, "C13": 101, "C22": 183, "C23": 109, "C33": 136, "C44": 21.8, "C55": 15.7, "C66": 7.8}, "density_g_per_cm3": 6.39, "hydrostatic_bulk_modulus_GPa": 110, "bulk_modulus_bounds_GPa": [110, 117], "shear_modulus_bounds_GPa": [14.0, 17.4], "universal_anisotropy_index": 1.3, "bulk_over_shear_modulus": 7.21, "young_moduli_along_x_y_z_GPa": [36.2, 88.0, 41.5], "linear_compressibilities_along_x_y_z_per_TPa": [6.0, 0.99, 2.1], "longitudinal_sound_speed_km_per_s": 4.58, "transverse_sound_speed_km_per_s": 1.57, "mean_sound_speed_km_per_s": 1.78, "debye_temperature_K": 222, "minimum_lattice_thermal_conductivity_W_per_m_K": 0.75}, "measured": ["Measured on AgGaO2 (3-layer polytype, R-3m): bulk modulus 169 GPa (powder, synchrotron XRD to 9.7 GPa).", "Measured on AgGaO2 (delafossite, R-3m): bulk modulus 172 GPa (powder, high-pressure X-ray diffraction)."], "structure": {"cell": {"a": 5.532, "b": 7.162, "c": 5.502}, "sites": [["Ag", "4a", 0.0474, 0.1288, 0], ["Ga", "4a", 0.0622, 0.6243, 0.0039], ["O", "4a", 0.0396, 0.5815, 0.3334], ["O", "4a", 0.1177, 0.1672, 0.4269]], "relaxed_in": "r²SCAN", "starting_structure": "a measured one from the Crystallography Open Database"}, "ground_state": {"method": "r²SCAN", "program": "dft", "energy_above_hull_meV_per_atom": 89, "magnetic_order": "none"}, "notes_on_the_results": {"notes": ["The remaining notes are on the crystal's structure and ground state.", "The crystal lies 89 meV per atom above another structure of this formula, one from the Materials Project in space group P6_3/mmc."]}, "run_times": {"this_property": ["r²SCAN relaxation in a fixed cell for the elastic constants, 7 runs (16 atoms, 240 k-points): from 24 s (2 steps) to 3.4 min (6 steps) on 16 vCPUs, summing to 9.5 min.", "r²SCAN single point for the elastic constants (16 atoms, 240 k-points): 26 s on 4 vCPUs (AMD EPYC).", "Together these used 2.6 vCPU-hours."]}}